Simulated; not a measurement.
{"formula": "La3PtGa5O14", "space_group": "P321", "property": "large polarons", "method": {"name": "r²SCAN, by Fröhlich's model and Feynman's solution of it, from the band masses, the Born charges and the vibrations at Γ", "program": "dft", "known_error": "In our tests on six simple semiconductors and halides, the electrons' coupling lay within 20% of the value that follows from measurements in five (listed by Devreese, arXiv:cond-mat/0004497) and was half of it in CuCl (whose measured phonon we took from memory), and holes, edges of d or f bands and compounds of Pb, Bi or Po weren't tested."}, "notes": ["The values leave out spin–orbit coupling.", "The remaining notes are on the crystal's structure and ground state.", "In our tests on compounds of Rh, Ir, Pd, Pt or Au with oxygen or a halogen, the gap in r²SCAN was typically 30 to 50% narrower than HSE06's, which may itself be too wide.", "With spin–orbit coupling a gap in r²SCAN is usually too narrow, so it needn't be nearer the real one than the gap without."], "caution": "Some of these results are doubtful; see the notes after them.", "structure": {"cell": {"a": 8.234, "c": 5.187}, "sites": [["La", "3e", 0.422, 0, 0], ["Pt", "1a", 0, 0, 0], ["Ga", "2d", "1/3", "2/3", 0.4696], ["Ga", "3f", 0.7567, 0, 0.5], ["O", "2d", "1/3", "2/3", 0.8179], ["O", "6g", 0.0833, 0.2217, 0.7605], ["O", "6g", 0.1472, 0.6893, 0.3044]], "relaxed_in": "r²SCAN", "starting_structure": "a guess, made by putting other elements into another crystal's structure, and relaxing or resizing it with learned potentials"}, "values": {"electron_frohlich_coupling": null, "electron_polaron_binding_meV": null, "electron_polaron_mass_m_e": null, "hole_frohlich_coupling": null, "hole_polaron_binding_meV": null, "hole_polaron_mass_m_e": null, "mean_longitudinal_polar_phonon_meV": null}, "ground_state": {"method": "r²SCAN", "program": "dft", "energy_above_hull_meV_per_atom": 0, "magnetic_order": "none"}, "notes_on_the_results": {"notes": ["A vibration at Γ is too near zero to tell whether the crystal would distort. It lies at 14i cm⁻¹, and its kinetic energy is 64% O and 27% La. The model can't be solved with that vibration. ε∞, which doesn't depend on the vibrations, is 4.10."]}, "run_times": {"this_property": ["r²SCAN DFPT Γ-point phonons, permittivity and Born charges with their ground state (23 atoms, 72 k-points, further k-points of its own for the field's response): 89 s on 16 vCPUs (AMD EPYC).", "r²SCAN single point with band energies, 2 runs (23 atoms, 36 k-points): 25 s (bands at 71 k-points) and 79 s (bands at 393 k-points) on 16 vCPUs (AMD EPYC).", "r²SCAN single point with band energies, 5 runs (23 atoms, 36 k-points): from 14 s (bands at 1 k-point) to 24 s (bands at 9 k-points) on 4 vCPUs (AMD EPYC), summing to 98 s.", "Together these used 58 vCPU-minutes."]}}